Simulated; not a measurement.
{"formula": "CaLa3Ir8", "space_group": "R3m", "property": "orbital make-up of the electronic states", "method": {"name": "r²SCAN, with Löwdin's projections of the states", "program": "our DFT code", "known_error": "In our tests on 61 crystals, our DFT code and VASP agreed within 0.05 eV on a centre and 1 point on a share nine times in ten, but another choice of orbitals often changes a share by 10 to 60% of itself, and typically moves a centre by 0.1 eV, or by 0.3 for an early metal's d and 0.7 for a metal's p."}, "notes": ["Our DFT code projects the states on free atoms' orbitals, made orthogonal by Löwdin's method, and our own script averages over energy, so counts and shares are approximate.", "A shell's centre is the mean energy of the middle 80% of its filled states, over all its element's atoms, and its marks are the means around their 10% and 90% points. Its count includes its share of the bonds, so a formally empty shell has one too.", "Energies are from the Fermi level, and states are counted down to −12 eV, or −17 for La 5d. A shell may have gaps between its marks, so its centre is a mean and needn't be a level. Weight in a distant band can pull a mark far out, and the centre too.", "Densities of states are of both spins, and are converged to about 5%, except beside narrow peaks and in dips. Those at the Fermi level are averaged over about 0.1 eV, so beside a steep edge they take in its tail.", "The rest of the states lies in shells that aren't named, such as most elements' outer s, or in no orbital, as between the atoms. Most metals' empty p shells aren't projected on, so their neighbours' counts and shares take in part of that weight.", "The empty d shell of Ca is projected on for the shares, and not for the counts.", "The d shells of Ca and La are wide enough to take in part of the neighbours' states, so their weight in the filled states and at the Fermi level can be too high.", "The f shell of La is empty in the free atom, so its count is mixed in from other states, and its weight in the filled states and at the Fermi level depends much on the projection.", "These states are calculated without spin–orbit coupling, which would split Ir 5d."], "structure": {"cell": {"a": 5.418, "c": 26.581}, "sites": [["Ca", "3a", 0, 0, 0], ["La", "3a", 0, 0, 0.1236], ["La", "3a", 0, 0, 0.5009], ["La", "3a", 0, 0, 0.6273], ["Ir", "3a", 0, 0, 0.3131], ["Ir", "3a", 0, 0, 0.8129], ["Ir", "9b", 0.1665, 0.8335, 0.3956], ["Ir", "9b", 0.1663, 0.8337, 0.8969]], "relaxed_in": "r²SCAN", "starting_structure": "a calculated one from the Alexandria database"}, "values": {"filled_shells": {"La 5d": {"electrons_per_atom": 2.3, "centre_eV": -2.99, "lower_mark_eV": -5.5, "upper_mark_eV": -0.9}, "La 4f": {"electrons_per_atom": 0.3, "centre_eV": -1.91, "lower_mark_eV": -4.2, "upper_mark_eV": -0.5}, "Ir 5d": {"electrons_per_atom": 8.0, "centre_eV": -2.63, "lower_mark_eV": -4.8, "upper_mark_eV": -0.6}}, "states_at_the_fermi_level_per_eV_per_atom": 0.82, "mean_states_per_eV_per_atom_in_ranges_from_the_fermi_level": {"−1.5 to 0 eV": 1.2, "−0.3 to 0 eV": 1.19, "0 to 0.3 eV": 0.43, "0 to 1.5 eV": 0.56}, "shares_at_the_fermi_level_percent": {"Ir 5d": 82, "La 5d": 10, "Ca 3d": 2, "La 4f": 2, "the rest": 5}, "states_at_the_fermi_level_per_eV_per_atom_of_its_element": {"Ca 3d": 0.16, "La 5d": 0.32, "La 4f": 0.05, "Ir 5d": 1.01}}, "ground_state": {"method": "r²SCAN", "program": "our DFT code", "energy_above_hull_meV_per_atom": 5, "magnetic_order": "none"}, "notes_on_the_results": {"notes": ["Within 1.5 eV of the Fermi level the density of states, per eV and atom and averaged over about 0.1 eV, is highest (2.10) at −0.85 eV. It stays above half of that from −1.23 to −0.58 eV. Within 1.5 eV of the Fermi level it is lowest (0.33) at +1.45 eV."]}, "run_times": {"this_property": ["Our DFT code, r²SCAN single point with density of states, 2 runs (12 atoms, 8×8×8 k-mesh, 14×14×14 k-mesh for the density of states): 80 to 88 s each on 16 vCPUs (AMD EPYC).", "Of these, the runs added for the analysis of the shells (methods run: r²SCAN) used 23 vCPU-minutes.", "Of these, the runs added for the analysis of the Fermi level (methods run: r²SCAN) used 21 vCPU-minutes.", "A calculation may also rest on runs that weren't added for it."]}}